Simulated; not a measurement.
{"formula": "Li3LaBi2", "space_group": "P-3m1", "property": "refractive index and optical absorption", "method": {"name": "r²SCAN by independent particles, moved to HSE06's gap, without excitons, local fields, phonons or spin–orbit coupling", "program": "dft", "known_error": "In our test on PbTe, whose gap spin–orbit coupling nearly closes, this method falsely made it a solar cell of 28% efficiency."}, "notes": ["r²SCAN misplaces the f levels of La, so the transitions from or to them are unreliable.", "The remaining notes are on the crystal's structure and ground state.", "Without spin–orbit coupling, the gap in r²SCAN of a compound of Pb, Bi or Po can be far wider than the real one, as it is in PbTe and Bi₂Te₃.", "With spin–orbit coupling a gap in r²SCAN is usually too narrow, so it needn't be nearer the real one than the gap without."], "caution": "Some of these results are doubtful; see the notes after them.", "values": {"refractive_index_at_long_wavelengths": 3.77, "electronic_permittivity": 14.2, "refractive_index_at_589_nm": 3.99, "refractive_index_at_589_nm_by_polarisation": {"across c": 4.14, "along c": 3.7}, "birefringence_at_long_wavelengths": 0.032, "birefringence_at_589_nm": 0.447, "abbe_number": null, "onset_of_direct_absorption_at_1_per_μm_eV": 1.1, "onset_above_band_gap_eV": 0.76, "onset_of_direct_absorption_at_10_per_μm_eV": 1.33, "direct_absorption_at_589_nm_per_μm": 44, "efficiency_of_an_ideal_solar_cell_0.5_μm_thick_by_direct_absorption_percent": 4.2}, "structure": {"cell": {"a": 4.733, "c": 7.604}, "sites": [["Li", "1a", 0, 0, 0], ["Li", "2d", "1/3", "2/3", 0.1416], ["La", "1b", 0, 0, 0.5], ["Bi", "2d", "1/3", "2/3", 0.7563]], "relaxed_in": "r²SCAN", "starting_structure": "a measured one from the Crystallography Open Database"}, "ground_state": {"method": "r²SCAN", "program": "dft", "energy_above_hull_meV_per_atom": 0, "magnetic_order": "none"}, "notes_on_the_results": {"notes": ["Spin–orbit coupling takes much of HSE06's gap, so this spectrum, which lacks it, may be far from the real one.", "Every transition is moved up by 0.09 eV, which makes the least direct gap 1.10 eV, as in HSE06. The band gap in HSE06 is 0.35 eV, and without phonons nothing is absorbed between the two.", "The transition across r²SCAN's least direct gap, at L, is allowed: its Kane energy 2|p|²/m is 1.80 eV, as a mean over polarisations (0.92 across c and 3.6 along c).", "The polarisations' onsets lie close together: their spread, from where one reaches 1 per μm to where all do, is 0.03 eV.", "Up to 8 eV, the mean ε₂, smoothed, has peaks of 15 at 2.1 eV and 15 at 3.8 eV.", "Light of 589 nm lies above the direct gap, so the index there is the real part of a complex one, which we haven't tested and which can change fast with the wavelength. The mean index doesn't rise from 656 nm to 486, where it is 4.34 and 3.59, so it has no Abbe number.", "Sunlight (AM1.5G) offers 67.8 mA/cm² above the band gap of 0.35 eV, of which a film 500 nm thick on a mirror, with no reflection at its front, absorbs 43.9 by direct transitions. With only the radiative loss of a perfect absorber with that gap, a film's efficiency would be 4.2%. With so indirect a gap a real film also absorbs with a phonon's help, as silicon does, and could be far more efficient.", "Spin–orbit coupling, which is left out, leaves little or no band gap, and may move the onsets too. A solar cell's efficiency could be far from this one.", "The onsets share the error of HSE06's gap. In our tests on 27 semiconductors to which it gave under 1 eV, HSE06 missed the measured gap by 0.2 eV on average."]}, "run_times": {"this_property": ["HSE06 single point (6 atoms, 144 k-points): 14 s on 16 vCPUs (AMD EPYC).", "r²SCAN single point with independent-particle optics, 2 runs (6 atoms, 288 k-points): 6 s (1 k-point for the optics, 22 empty bands) and 66 s (40 empty bands) on 4 vCPUs (AMD EPYC).", "Together these used 8.5 vCPU-minutes."]}}